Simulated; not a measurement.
{"formula": "Tl2GeF4", "space_group": "Fmm2", "property": "orbital make-up of the electronic states", "method": {"name": "r²SCAN, with Löwdin's projections of the states", "program": "our DFT code", "known_error": "In our tests on 61 crystals, our DFT code and VASP agreed within 0.05 eV on a centre and 1 point on a share nine times in ten, but another choice of orbitals often changes a share by 10 to 60% of itself, and typically moves a centre by 0.1 eV, or by 0.3 for an early metal's d and 0.7 for a metal's p."}, "notes": ["Our DFT code projects the states on free atoms' orbitals, made orthogonal by Löwdin's method, and our own script averages over energy, so counts and shares are approximate.", "A shell's centre is the mean energy of the middle 80% of its filled states, over all its element's atoms, and its marks are the means around their 10% and 90% points. Its count includes its share of the bonds, so a formally empty shell has one too.", "What a shell has below the lowest energy that is counted, as in the 2s bands of N, O and F, is left out, so its count can be short.", "Energies are from the valence-band top, and states are counted down to −12 eV, or −17 for Tl 6s and Ge 4s. A shell may have gaps between its marks, so its centre is a mean and needn't be a level. Weight in a distant band can pull a mark far out, and the centre too.", "The shares of the highest filled and the lowest empty state are means over any states that are degenerate with them. Those within 0.3 eV can differ, since a flatter band nearby can outweigh that state.", "The rest of the states lies in shells that aren't named, such as most elements' outer s, or in no orbital, as between the atoms.", "These states are calculated without spin–orbit coupling, which would split Tl 6p.", "The remaining notes are on the crystal's structure and ground state.", "Without spin–orbit coupling, the gap in r²SCAN of a halide of Tl or Pb is typically about 10% too narrow.", "With spin–orbit coupling a gap in r²SCAN is usually too narrow, so it needn't be nearer the real one than the gap without."], "values": {"filled_shells": {"Tl 6s": {"electrons_per_atom": 1.9, "centre_eV": -3.09, "lower_mark_eV": -5.4, "upper_mark_eV": -1.1}, "Tl 6p": {"electrons_per_atom": 0.5, "centre_eV": -3.38, "lower_mark_eV": -5.4, "upper_mark_eV": -0.8}, "Ge 4s": {"electrons_per_atom": 1.5, "centre_eV": -4.38, "lower_mark_eV": -7.9, "upper_mark_eV": -0.2}, "Ge 4p": {"electrons_per_atom": 1.1, "centre_eV": -3.41, "lower_mark_eV": -5.3, "upper_mark_eV": -0.2}, "F 2p": {"electrons_per_atom": 5.6, "centre_eV": -3.83, "lower_mark_eV": -5.8, "upper_mark_eV": -2.1}}, "shares_within_0.3_eV_of_the_valence_band_top_percent": {"F 2p": 35, "Ge 4s": 30, "Ge 4p": 18, "Tl 6s": 12, "Tl 6p": 4, "the rest": 1}, "shares_within_0.3_eV_of_the_conduction_band_bottom_percent": {"Tl 6p": 76, "Ge 4p": 10, "F 2p": 3, "Ge 4s": 1, "Tl 6s": 1, "the rest": 9}, "shares_of_the_highest_filled_state_percent": {"Ge 4s": 35, "F 2p": 35, "Ge 4p": 18, "Tl 6s": 11, "the rest": 1}, "shares_of_the_lowest_empty_state_percent": {"Tl 6p": 79, "Ge 4p": 11, "F 2p": 1, "the rest": 10}}, "structure": {"cell": {"a": 7.805, "b": 9.978, "c": 8.16}, "sites": [["Tl", "8b", 0.25, 0.25, 0], ["Ge", "4a", 0, 0, 0.2293], ["F", "8c", 0, 0.2053, 0.2797], ["F", "8d", 0.1764, 0, 0.3793]], "relaxed_in": "r²SCAN", "starting_structure": "a calculated one from the Alexandria database"}, "ground_state": {"method": "r²SCAN", "program": "our DFT code", "energy_above_hull_meV_per_atom": 96, "magnetic_order": "none"}, "run_times": {"this_property": ["Our DFT code, r²SCAN single point with density of states (7 atoms, 5×5×5 k-mesh, 11×11×11 k-mesh for the density of states): 20 s on 16 vCPUs (Intel Xeon)."]}}